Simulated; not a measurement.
{"formula": "Mg4RuIrGe2", "space_group": "P-6m2", "property": "electron–phonon coupling and superconductivity", "method": {"name": "Harmonic phonons and their coupling to the electrons by linear response in PBEsol, with spin–orbit coupling, and then the isotropic Eliashberg equations, with an assumed μ* of 0.13, the conventional value (arXiv:cond-mat/9604124), which we take at the phonons' root mean square energy", "program": "dft", "known_error": "In our tests on 11 heavy superconductors it gave 0.4 to 3.4 times the measured transition temperatures, and typically 0.8 times."}, "notes": ["The mesh of phonons stands for a supercell 13 Å wide. The electrons' smearing of 0.4 eV, with which the phonons were calculated, can hide a weak charge-density wave. For the sums over the Fermi surface, the phonons and their coupling were interpolated onto a much denser mesh.", "Our own script gets the gap at 0 K, which is Δ and not 2Δ, from the isotropic transition by Mitrović's fit, the coherence length from that gap, and the penetration depth from λ and the plasma energy, as means over directions for a crystal without defects.", "It's in PBEsol since we don't run r²SCAN's linear response with spin–orbit coupling."], "caution": "Some of these results are doubtful; see the notes after them.", "values": {"electron_phonon_coupling_lambda": 0.55, "lambda_by_the_element_that_moves": {"Mg": 0.14, "Ru": 0.09, "Ir": 0.11, "Ge": 0.21}, "three_lowest_branches_share_of_lambda_percent": 39, "most_strongly_coupled_share_of_the_zone_that_gives_half_of_lambda_percent": 43, "superconducting_temperature_K": 1.5, "superconducting_temperature_at_other_mu_star_K": {"0.10": 2.4, "0.16": 0.91}, "superconducting_temperature_anisotropic_K": 2.1, "superconducting_temperature_by_mcmillans_formula_K": 1.8, "superconducting_temperature_by_allen_and_dynes_formula_K": 1.8, "superconducting_gap_meV": 0.24, "gap_spread_percent": 83, "london_penetration_depth_nm": 52, "coherence_length_nm": 290, "sommerfeld_coefficient_with_phonon_enhancement_mJ_per_K2_per_mol_of_formula_units": 17, "states_of_both_spins_at_fermi_level_per_eV_per_atom": 0.59, "plasma_energy_eV": 4.7, "root_mean_square_fermi_speed_1e6_m_per_s": 0.5, "coupling_weighted_logarithmic_mean_phonon_energy_meV": 13, "coupling_weighted_root_mean_square_phonon_energy_meV": 18, "lambda_times_mean_square_phonon_energy_meV2": 180, "phonon_energy_below_which_half_of_lambda_lies_meV": 11, "highest_phonon_energy_meV": 41}, "structure": {"cell": {"a": 4.255, "c": 8.87}, "sites": [["Mg", "2g", 0, 0, 0.3325], ["Mg", "2h", "1/3", "2/3", 0.1685], ["Ru", "1a", 0, 0, 0], ["Ir", "1d", "1/3", "2/3", 0.5], ["Ge", "1e", "2/3", "1/3", 0], ["Ge", "1f", "2/3", "1/3", 0.5]], "relaxed_in": "r²SCAN", "starting_structure": "a calculated one from the Open Quantum Materials Database"}, "ground_state": {"method": "r²SCAN", "program": "dft", "energy_above_hull_meV_per_atom": 27, "magnetic_order": "none"}, "notes_on_the_results": {"notes": ["The values aren't for the structure given, but for the one to which it relaxes again in PBEsol without spin–orbit coupling, where its volume is 0.9% smaller.", "The density of states is averaged over much less than 0.1 eV, and a mean over that range differs from it.", "The anisotropic transition temperature is from equations that let the gap vary over the Fermi surface, and follow the density of states away from the Fermi level. At a quarter of that temperature, the middle 90% of the states at the Fermi level have gaps of 0.20 to 0.44 meV, a spread of 83% of their mean.", "With an eighth of the points on the mesh for the Fermi surface, λ comes out within 1%, and the transition within 0.1 K. The density of states on the mesh for the Fermi surface is 4% above the converged one, so λ is probably about as much too high. The figure that is given for the states at the Fermi level is the converged one, and not the mesh's. The phonons' own mesh wasn't refined. At q = (0.5, 0, 0) and q = (0.5, 0, 0.5) in the reciprocal axes of the cell that is given, where a distortion would double the primitive cell, the phonons are merely interpolated, so an instability there could be missed."]}, "run_times": {"this_property": ["PBEsol single point, 2 runs (8 atoms): 7 s (81 k-points) and 14 s (864 k-points) on 4 vCPUs (Intel Xeon).", "PBEsol relaxation, 2 runs (8 atoms, 5 steps): 16 s (405 k-points) and 21 s (864 k-points) on 4 vCPUs (Intel Xeon).", "PBEsol+SOC DFPT electron–phonon coupling with its ground state, Boltzmann resistivity and Eliashberg equations (8 atoms, 486 k-points, 18-point q-mesh, 9,216-point fine k- and q-mesh): 45 min on 60 vCPUs (Intel Xeon).", "Together these used 45 vCPU-hours."]}}